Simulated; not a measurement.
{"formula": "Y3MnInS7", "space_group": "P6_3", "property": "phonon spectrum", "method": {"name": "harmonic phonons by finite displacements in r²SCAN", "program": "The DFT code for the forces and phonopy 4.13 for the interpolation, with our own scripts for the force constants and sums", "known_error": "In our tests of r²SCAN on magnetic insulators, mostly with a U, the highest optical frequency at Γ, without any longitudinal shift, was typically 1% from the measured one and at worst 35% (17 crystals), and the entropy, which lacks the spins' part, up to 22% too low (4)."}, "notes": ["The force constants are from frozen waves at 4 distinct wavevectors, on a superlattice that is at least 12 Å across.", "The LO–TO splitting is from Born charges and ε∞ found by perturbation theory with PBEsol+U, on the crystal as relaxed in PBEsol+U, with a U of 3.9 eV on Mn, so the longitudinal modes and the highest frequency are less sure than the rest.", "The optical frequencies at Γ are without the shift of the longitudinal modes.", "The sums over the modes are given whether or not the crystal survives to each temperature, and leave out anharmonicity, thermal expansion and the spins' part.", "An instability between the calculated wavevectors could be missed, as could a weak one to a uniform strain.", "The Debye temperature is that of a Debye spectrum with the same mean frequency, and can lie far from the usual one, which rests on the sound waves.", "The dispersion's lines are in the reciprocal axes of the conventional cell, and run from Γ up to the wave that doubles the primitive cell. A point with * is interpolated, which is least sure for the lowest branches, and can make a real mode imaginary. At ζ = 0 the longitudinal modes have their shift for that direction.", "The remaining notes are on the crystal's structure and ground state.", "r²SCAN can choose the wrong magnetic order, or give one to a crystal that really has none."], "caution": "The crystal's structure or ground state is in some doubt; see the notes after the results.", "values": {"has_imaginary_modes": false, "highest_frequency_cm-1": 387, "optical_frequencies_at_gamma_cm-1": [63, 70, 70, 78, 82, 82, 86, 88, 88, 91, 94, 94, 101, 101, 104, 104, 109, 109, 136, 137, 137, 144, 144, 145, 153, 160, 164, 180, 182, 182, 194, 194, 195, 196, 196, 196, 204, 204, 212, 212, 213, 224, 224, 227, 232, 239, 239, 242, 246, 246, 251, 251, 260, 260, 267, 270, 270, 285, 286, 288, 288, 330, 330, 334, 334, 335, 343, 377, 379], "highest_longitudinal_frequency_at_gamma_cm-1": 387, "frequencies_at_zone_boundary_cm-1": {"M": [47, 48, 49, 52, 66, 67, 70, 75, 77, 83, 86, 87, 94, 94, 96, 99, 102, 104, 109, 111, 117, 127, 135, 136, 144, 149, 158, 162, 163, 171, 173, 174, 182, 184, 194, 195, 196, 197, 201, 204, 208, 211, 213, 216, 220, 226, 229, 234, 236, 241, 241, 243, 248, 256, 257, 261, 269, 275, 280, 280, 284, 289, 295, 301, 329, 334, 334, 337, 341, 343, 377, 378], "L": [56, 56, 62, 62, 72, 72, 77, 77, 81, 81, 86, 86, 90, 90, 97, 97, 112, 112, 114, 114, 118, 118, 131, 131, 142, 142, 147, 147, 168, 168, 180, 180, 183, 183, 192, 192, 197, 197, 206, 206, 211, 211, 214, 214, 218, 218, 221, 221, 236, 236, 248, 248, 256, 256, 262, 262, 267, 267, 277, 277, 285, 285, 293, 293, 330, 330, 332, 332, 343, 343, 377, 377], "A": [58, 58, 65, 65, 70, 70, 74, 74, 75, 75, 83, 83, 91, 91, 94, 94, 113, 113, 113, 113, 119, 119, 129, 129, 147, 147, 147, 147, 156, 156, 169, 169, 192, 192, 192, 192, 196, 196, 206, 206, 216, 216, 220, 220, 222, 222, 234, 234, 235, 235, 241, 241, 258, 258, 259, 259, 275, 275, 275, 275, 284, 284, 289, 289, 329, 329, 332, 332, 342, 342, 380, 380]}, "dispersion_cm-1": {"(ζ, 0, 0)": {"ζ = 0": [0, 0, 0, 63, 70, 70, 78, 82, 82, 86, 88, 88, 91, 94, 95, 101, 101, 104, 104, 109, 109, 136, 137, 137, 144, 145, 146, 153, 160, 164, 180, 181, 191, 194, 194, 195, 196, 196, 204, 204, 212, 212, 213, 215, 224, 227, 232, 237, 239, 239, 242, 246, 246, 251, 260, 260, 267, 270, 270, 285, 286, 286, 288, 304, 330, 334, 334, 335, 337, 343, 377, 379], "ζ = 1/4*": [27, 28, 43, 63, 67, 69, 74, 77, 78, 80, 87, 88, 90, 93, 98, 101, 102, 107, 107, 110, 112, 132, 136, 138, 142, 146, 153, 158, 161, 165, 175, 182, 184, 187, 194, 195, 196, 199, 201, 204, 211, 211, 213, 216, 224, 225, 229, 234, 238, 239, 244, 244, 246, 254, 259, 261, 268, 273, 274, 284, 284, 288, 292, 303, 329, 334, 334, 336, 339, 343, 377, 379], "ζ = 1/2": [47, 48, 49, 52, 66, 67, 70, 75, 77, 83, 86, 87, 94, 94, 96, 99, 102, 104, 109, 111, 117, 127, 135, 136, 144, 149, 158, 162, 163, 171, 173, 174, 182, 184, 194, 195, 196, 197, 201, 204, 208, 211, 213, 216, 220, 226, 229, 234, 236, 241, 241, 243, 248, 256, 257, 261, 269, 275, 280, 280, 284, 289, 295, 301, 329, 334, 334, 337, 341, 343, 377, 378]}, "(ζ, ζ, 0)": {"ζ = 0": [0, 0, 0, 63, 70, 70, 78, 82, 82, 86, 88, 88, 91, 94, 95, 101, 101, 104, 104, 109, 109, 136, 137, 137, 144, 145, 146, 153, 160, 164, 180, 181, 191, 194, 194, 195, 196, 196, 204, 204, 212, 212, 213, 215, 224, 227, 232, 237, 239, 239, 242, 246, 246, 251, 260, 260, 267, 270, 270, 285, 286, 286, 288, 304, 330, 334, 334, 335, 337, 343, 377, 379], "ζ = 1/3*": [51, 53, 53, 53, 62, 62, 71, 71, 75, 84, 86, 86, 95, 97, 97, 100, 105, 105, 106, 116, 116, 125, 136, 138, 138, 154, 154, 165, 167, 167, 173, 177, 177, 188, 188, 192, 199, 199, 204, 204, 208, 209, 212, 212, 220, 227, 229, 229, 239, 239, 242, 244, 244, 258, 258, 261, 269, 279, 279, 281, 284, 291, 291, 301, 329, 334, 334, 338, 342, 342, 378, 378], "ζ = 1/2": [47, 48, 49, 52, 66, 67, 70, 75, 77, 83, 86, 87, 94, 94, 96, 99, 102, 104, 109, 111, 117, 127, 135, 136, 144, 149, 158, 162, 163, 171, 173, 174, 182, 184, 194, 195, 196, 197, 201, 204, 208, 211, 213, 216, 220, 226, 229, 234, 236, 241, 241, 243, 248, 256, 257, 261, 269, 275, 280, 280, 284, 289, 295, 301, 329, 334, 334, 337, 341, 343, 377, 378]}, "(0, 0, ζ)": {"ζ = 0": [0, 0, 0, 63, 70, 70, 78, 82, 82, 86, 88, 88, 91, 94, 94, 101, 101, 104, 104, 109, 109, 137, 137, 137, 144, 144, 145, 159, 160, 164, 181, 181, 187, 194, 194, 195, 196, 196, 204, 204, 206, 212, 212, 224, 224, 227, 231, 239, 239, 242, 246, 246, 251, 251, 260, 260, 267, 270, 270, 270, 285, 288, 288, 296, 330, 330, 334, 334, 336, 343, 377, 387], "ζ = 1/4*": [35, 36, 65, 66, 69, 70, 73, 77, 77, 81, 84, 85, 89, 90, 96, 98, 100, 107, 107, 110, 111, 131, 137, 142, 144, 144, 146, 153, 157, 160, 172, 185, 187, 189, 192, 195, 198, 199, 202, 204, 207, 214, 215, 217, 227, 228, 233, 235, 239, 239, 240, 246, 251, 257, 259, 259, 267, 270, 274, 281, 283, 286, 288, 291, 328, 332, 332, 333, 339, 343, 377, 384], "ζ = 1/2": [58, 58, 65, 65, 70, 70, 74, 74, 75, 75, 83, 83, 91, 91, 94, 94, 113, 113, 113, 113, 119, 119, 129, 129, 147, 147, 147, 147, 156, 156, 169, 169, 192, 192, 192, 192, 196, 196, 206, 206, 216, 216, 220, 220, 222, 222, 234, 234, 235, 235, 241, 241, 258, 258, 259, 259, 275, 275, 275, 275, 284, 284, 289, 289, 329, 329, 332, 332, 342, 342, 380, 380]}}, "density_of_states": {"bin_width_cm-1": 20, "percent_of_modes": [0, 1, 3, 9, 9, 7, 4, 6, 5, 9, 9, 7, 8, 6, 6, 0, 6, 2, 2, 0]}, "mean_frequency_cm-1": 191, "mean_frequency_by_element_cm-1": {"Y": 129, "Mn": 143, "In": 132, "S": 233}, "debye_temperature_of_the_mean_frequency_K": 367, "widest_gap_cm-1": 34, "branch_groups": [{"branches": 64, "range_cm-1": [0, 304], "kinetic_energy_percent": {"S": 55, "Y": 28}}, {"branches": 6, "range_cm-1": [328, 343], "kinetic_energy_percent": {"S": 88}}, {"branches": 2, "range_cm-1": [377, 387], "kinetic_energy_percent": {"S": 85, "In": 14}}], "zero_point_energy_meV_per_atom": 35.5, "vibrational_free_energy_meV_per_atom": {"50 K": 35, "100 K": 32, "200 K": 14, "298 K": -13, "600 K": -140, "1000 K": -367}, "vibrational_entropy_J_per_K_mol_atoms": {"50 K": 3.1, "100 K": 10.1, "200 K": 22.5, "298 K": 31.3, "600 K": 47.9, "1000 K": 60.5}, "isochoric_heat_capacity_J_per_K_mol_atoms": {"50 K": 6.3, "100 K": 14.2, "200 K": 20.9, "298 K": 23.0, "600 K": 24.4, "1000 K": 24.8}, "isochoric_specific_heat_at_298_K_J_per_g_K": 0.417, "mean_on_site_force_constant_N_per_m": {"Y": 108, "Mn": 77, "In": 184, "S": 113}, "rms_displacement_along_one_axis_at_298_K_Å": {"Y": 0.098, "Mn": 0.104, "In": 0.1, "S": 0.094}, "rms_displacement_along_one_axis_at_0_K_Å": {"Y": 0.043, "Mn": 0.05, "In": 0.04, "S": 0.052}, "rms_displacement_by_axis_at_298_K_Å": {"Y": {"c": 0.096, "perpendicular to c": 0.098}, "Mn": {"c": 0.101, "perpendicular to c": 0.106}, "In": {"c": 0.08, "perpendicular to c": 0.108}, "S": {"c": 0.094, "perpendicular to c": 0.095}}}, "structure": {"cell": {"a": 9.745, "c": 6.328}, "sites": [["Y", "6c", 0.1522, 0.3783, 0], ["Mn", "2a", 0, 0, 0.3263], ["In", "2b", "1/3", "2/3", 0.4346], ["S", "2b", "1/3", "2/3", 0.8136], ["S", "6c", 0.0796, 0.5683, 0.25], ["S", "6c", 0.1078, 0.2408, 0.5964]], "relaxed_in": "r²SCAN", "starting_structure": "a guess, made by putting other elements into a known structure and scaling its cell"}, "ground_state": {"method": "r²SCAN", "program": "dft", "energy_above_hull_meV_per_atom": 49, "magnetic_order": "antiferromagnetic"}, "notes_on_the_results": {"notes": ["The zone's boundary is listed only where a wave doubles the cell. The softest mode there has 56% of its kinetic energy on Y, 27% on S and 13% on In. Y moves furthest.", "The forces are those of its calculated antiferromagnetic order at 0 K.", "The remaining notes are on the crystal's structure and ground state.", "Without a U, the gap in r²SCAN of a compound with moments on an open d shell can be several times too narrow."]}, "run_times": {"this_property": ["r²SCAN single point, 109 runs (spin-polarised): from 29 s (24 atoms, 72 k-points) to 2.9 min (48 atoms, 36 k-points) on 16 vCPUs, summing to 2.8 h.", "PBEsol+U single point (24 atoms, 36 k-points, spin-polarised): 34 s on 4 vCPUs (AMD EPYC).", "PBEsol+U single point (24 atoms, 96 k-points, spin-polarised): 16 s on 16 vCPUs (AMD EPYC).", "PBEsol+U relaxation (24 atoms, 36 k-points, spin-polarised, 6 steps): 28 s on 16 vCPUs (AMD EPYC).", "PBEsol+U single point with band energies, 3 runs (24 atoms, 96 k-points, spin-polarised): from 44 s (bands at 60 k-points) to 83 s (bands at 98 k-points) on 16 vCPUs (AMD EPYC), summing to 2.9 min.", "PBEsol+U DFPT permittivity and Born charges with their ground state (24 atoms, 45 k-points, further k-points of its own for the field's response, spin-polarised): 1.8 min on 16 vCPUs (AMD EPYC).", "phonopy, phonon spectrum and thermal properties from given force constants (24 atoms): 4 s on 4 vCPUs (AMD EPYC).", "phonopy, phonon density of states from given force constants (24 atoms): 2 s on 4 vCPUs (AMD EPYC).", "phonopy, phonon dispersion from given force constants (24 atoms): 2 s on 4 vCPUs (AMD EPYC).", "Together these used 46 vCPU-hours."]}}